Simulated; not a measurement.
{"formula": "IrPtZn6", "space_group": "Pmm2", "property": "electric field gradients and quadrupole couplings", "method": {"name": "r²SCAN", "program": "dft", "known_error": "These runs use's own PAW data, which differ from the ground state's."}, "notes": ["The gradients are for atoms at rest. Vzz is the tensor's principal value of largest size. A coupling is the size of eQVzz/h, for the isotope's tabulated quadrupole moment Q (Stone, IAEA, INDC(NDS)-0833, 2021). A site's number counts its element's sites in the structure's order.", "Spin–orbit coupling is left out, which can move the gradients at and beside Ir and Pt. In our tests it moved some heavy elements' by next to nothing, and Bi's in Bi₂Se₃ by over half.", "At Pt, Zn1, Zn2, Zn3 and Zn4, a coarser mesh of k-points may change the gradient by up to a quarter, or by 0.04 × 10²¹ V/m² where it is small.", "We haven't compared a gradient at Pt with measurement, so the known error doesn't cover it."], "caution": "Some of these results are doubtful; see the notes after them.", "values": {"sites": {"Ir": {"Vzz_1e21_V_per_m2": 4.53, "asymmetry": 0.96, "Vzz_axis": "along b (towards a neighbouring Zn)", "isotope": "191Ir", "quadrupole_coupling_size_MHz": 89.3, "highest_NQR_line_MHz": 51.1}, "Pt": {"Vzz_1e21_V_per_m2": 6.21, "asymmetry": 0.67}, "Zn1": {"Vzz_1e21_V_per_m2": 4.84, "asymmetry": 0.8, "isotope": "67Zn", "quadrupole_coupling_size_MHz": 14.3, "highest_NQR_line_MHz": 3.91}, "Zn2": {"Vzz_1e21_V_per_m2": 4.47, "asymmetry": 0.68, "isotope": "67Zn", "quadrupole_coupling_size_MHz": 13.2, "highest_NQR_line_MHz": 3.67}, "Zn3": {"Vzz_1e21_V_per_m2": -3.9, "asymmetry": 0.38, "isotope": "67Zn", "quadrupole_coupling_size_MHz": 11.5, "highest_NQR_line_MHz": 3.36}, "Zn4": {"Vzz_1e21_V_per_m2": 3.85, "asymmetry": 0.03, "isotope": "67Zn", "quadrupole_coupling_size_MHz": 11.4, "highest_NQR_line_MHz": 3.41}}}, "structure": {"cell": {"a": 4.319, "b": 5.314, "c": 4.834}, "sites": [["Ir", "1a", 0, 0, 0], ["Pt", "1d", 0.5, 0.5, 0.3497], ["Zn", "1b", 0, 0.5, 0.0337], ["Zn", "1c", 0.5, 0, 0.3049], ["Zn", "2g", 0, 0.2404, 0.5128], ["Zn", "2h", 0.5, 0.2534, 0.8363]], "relaxed_in": "r²SCAN", "starting_structure": "a calculated one from the Open Quantum Materials Database"}, "ground_state": {"method": "r²SCAN", "program": "dft", "energy_above_hull_meV_per_atom": 14, "magnetic_order": "none"}, "notes_on_the_results": {"notes": ["At Ir, a coarser mesh of k-points changes the gradient by 7%.", "By Löwdin's projections in the DFT code, Ir's d orbitals hold 8.64 electrons, and dxy + dx²−y² − (dxz + dyz)/2 − dz² is +0.03, with z along the axis of Vzz. These counts move charge from anions to cations, so they compare only between sites with like neighbours, and to about 0.03 electron. A positive imbalance makes Vzz more positive, but uneven p orbitals, which aren't counted, often outweigh it.", "The gradient at Pt is what is left of large parts that cancel.", "The gradient at Ir is less sure than the known error says.", "Where the asymmetry is near 1, Vzz's sign and axis say little."]}, "run_times": {"this_property": ["r²SCAN single point with electric field gradients (8 atoms, 3,432 k-points): 68 s on 4 vCPUs (Intel Xeon).", "r²SCAN single point with electric field gradients on a coarser k-mesh as a check (8 atoms, 1,760 k-points): 93 s on 4 vCPUs (Intel Xeon).", "r²SCAN single point (8 atoms, 784 k-points): 53 s on 4 vCPUs (AMD EPYC).", "Together these used 14 vCPU-minutes."]}}